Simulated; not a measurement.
{"formula": "Sm3WO6(BO3)", "space_group": "P6_3", "property": "lattice thermal conductivity", "of": {"temperature_K": 300}, "method": {"name": "the phonons' Boltzmann equation with three-phonon, four-phonon and isotope scattering, and wave-like tunnelling between branches, on forces from r²SCAN", "program": "Our DFT code, phono3py 4.13 and FourPhonon 1.3, with our own scripts for the force constants", "known_error": "In our test of r²SCAN near 300 K on 44 crystals that are bonded in three dimensions, it lay typically 13% above single crystals' measured values and 50% above polycrystals', and one in ten was off by a factor of 2."}, "notes": ["The crystal is taken as perfectly ordered, and any mixing of its elements on one kind of site, as in a solid solution, would usually lower the conductivity, and greatly if their masses differ widely.", "The conductivity is a mean over directions, for the perfect lattice as it is at 0 K, whether or not that survives to this temperature.", "The force constants were fitted to the forces in 50 randomly displaced supercells, with Born charges found by perturbation theory in our DFT code with r²SCAN.", "The strongest bonds set the cubic forces' share, which says little of a loosely held atom.", "The carriers' medians are weighted by the heat that each mode carries, and that of the free path needn't be the product of the other two. These medians follow whichever modes still carry the heat, so more scattering can raise them.", "Branches are counted from the lowest at each wavevector.", "The phonons' mesh has 225 wavevectors, and a listed mode's share of the heat is that of all its equivalent wavevectors together. The modes nearest Γ also stand for the longer waves that the mesh misses, so their shares, and those of the lowest frequencies, depend on the mesh.", "Tunnelling between branches is in the conductivity, and is left out of the shares of the heat and of the medians.", "The 4f levels of Sm, which scatter phonons and hold heat in a real crystal, are left out.", "An element's sites are numbered in the order in which the structure lists them.", "Wavevectors q are in the reciprocal axes of the conventional cell.", "Our tests of these vibrations against measurement had no crystal with a partly filled 4f shell in the core.", "The values leave out spin–orbit coupling.", "The remaining notes are on the crystal's structure and ground state.", "Sm is calculated as trivalent, with its 4f electrons held in the core, so their moment and levels are left out. Its PAW file is pslibrary's, regenerated with an added f projector that was set by agreement with VASP.", "Sm's empty 4f level may really lie below the conduction band, and narrow the gap.", "The gap in r²SCAN is usually too narrow, unless a real 4f level lies inside it.", "The ground state's values with spin–orbit coupling are our DFT code's without it, plus the changes that VASP finds in r²SCAN, since our DFT code can't add it with our PAW files that hold 4f electrons in the core."], "structure": {"cell": {"a": 8.602, "c": 5.457}, "sites": [["Sm", "6c", 0.0838, 0.3584, 0], ["W", "2b", "1/3", "2/3", 0.4583], ["B", "2a", 0, 0, 0.3409], ["O", "6c", 0.048, 0.1778, 0.3496], ["O", "6c", 0.1366, 0.6204, 0.229], ["O", "6c", 0.1992, 0.73, 0.6631]], "relaxed_in": "r²SCAN", "starting_structure": "a calculated one from the Materials Project"}, "values": {"conductivity_W_per_m_K": 3.0, "conductivity_by_axis_W_per_m_K": {"a": 2.8, "b": 2.8, "c": 3.2}, "isotopically_pure_conductivity_W_per_m_K": 3.1, "conductivity_in_100_nm_grains_W_per_m_K": 2.2, "conductivity_by_axis_within_one_100_nm_grain_W_per_m_K": {"a": 2.1, "b": 2.1, "c": 2.4}, "frequency_below_which_heat_is_carried_in_100_nm_grains_cm-1": {"50%": 55, "90%": 176}, "percent_of_heat_by_the_lowest_three_branches_in_100_nm_grains": 72, "lattice_thermal_diffusivity_mm2_per_s": 1.2, "isochoric_heat_capacity_MJ_per_m3_K": 2.42, "heat_carriers": {"median_free_path_nm": 33, "median_speed_km_per_s": 2.6, "median_lifetime_ps": 10, "percent_of_heat_capacity_that_carries_half_the_heat": 0.55}, "frequency_below_which_heat_is_carried_cm-1": {"50%": 47, "90%": 129}, "percent_of_heat_by_frequency_cm-1": {"0 to 50": 56, "50 to 100": 30, "100 to 150": 6, "150 to 200": 2, "200 to 250": 1, "250 to 300": 1, "over 300": 4}, "percent_of_heat_by_branch": {"1": 24, "2": 36, "3": 19, "4": 2, "5": 1, "6": 2, "7 to 84": 15}, "modes_that_carry_the_most_heat": [{"branch": 2, "at": "q = (1/5, 0, 1/9)", "equivalent_wavevectors": 12, "frequency_cm-1": 34, "speed_km_per_s": 2.8, "lifetime_ps": 37, "percent_of_heat": 10.8}, {"branch": 1, "at": "q = (1/5, 0, 1/9)", "equivalent_wavevectors": 12, "frequency_cm-1": 32, "speed_km_per_s": 2.8, "lifetime_ps": 21, "percent_of_heat": 6.5}, {"branch": 2, "at": "q = (1/5, 0, 0)", "equivalent_wavevectors": 6, "frequency_cm-1": 27, "speed_km_per_s": 2.8, "lifetime_ps": 32, "percent_of_heat": 6.2}, {"branch": 3, "at": "q = (1/5, 0, 0)", "equivalent_wavevectors": 6, "frequency_cm-1": 48, "speed_km_per_s": 5.0, "lifetime_ps": 10, "percent_of_heat": 6.0}, {"branch": 1, "at": "q = (1/5, 0, 0)", "equivalent_wavevectors": 6, "frequency_cm-1": 25, "speed_km_per_s": 2.9, "lifetime_ps": 28, "percent_of_heat": 5.6}, {"branch": 3, "at": "q = (1/5, 0, 1/9)", "equivalent_wavevectors": 12, "frequency_cm-1": 58, "speed_km_per_s": 4.6, "lifetime_ps": 5.8, "percent_of_heat": 4.8}, {"branch": 3, "at": "q = (0, 0, 1/9)", "equivalent_wavevectors": 2, "frequency_cm-1": 37, "speed_km_per_s": 5.4, "lifetime_ps": 24, "percent_of_heat": 4.3}, {"branch": 2, "at": "q = (1/5, 1/5, 1/9)", "equivalent_wavevectors": 12, "frequency_cm-1": 49, "speed_km_per_s": 2.6, "lifetime_ps": 14, "percent_of_heat": 3.1}], "heat_capacity_weighted_anharmonic_linewidth_percent_of_frequency": 2.4, "cubic_forces_at_classical_thermal_displacements_percent_of_harmonic": 14, "four_phonon_percent_of_heat_carrying_phonons_scattering": 6, "tunnelling_percent_of_conductivity": 14}, "ground_state": {"method": "r²SCAN", "program": "our DFT code", "energy_above_hull_meV_per_atom": 0, "magnetic_order_without_4f_moments": "none"}, "notes_on_the_results": {"notes": ["The conductivity would be 6% higher without four-phonon scattering, and unchanged in the relaxation-time approximation.", "Our own correction for the longest sound waves, which phono3py's mesh samples poorly, gives 16% of the conductivity.", "The grains' walls are taken to scatter every phonon. The conductivity in grains includes 0.42 W/(m K) of tunnelling, which was calculated again with the walls' scattering added to the modes' widths. The values by axis within one grain include tunnelling.", "Tunnelling isn't calculated again for the mean values without four-phonon scattering and with one isotope of each element, but is held at 0.42 W/(m K).", "By the fitted force constants, the lowest optical mode at Γ is 91 cm⁻¹, moving the atoms mostly perpendicular to c, with 68% of its kinetic energy on Sm and 29% on O (25% on O3); and the lowest mode of the waves that double the cell, at M, is 59 cm⁻¹, moving the atoms mostly along c, with 60% of its kinetic energy on Sm, 21% on O and 17% on W. A mode can be low because its atoms are heavy, so these shares needn't show which atom is held most loosely.", "A separate calculation of its harmonic spectrum, by frozen waves, found no imaginary mode at its own wavevectors."]}, "run_times": {"this_property": ["Drawing of randomly displaced supercells: 3 s on 4 vCPUs (AMD EPYC).", "Our DFT code, r²SCAN single point, 54 runs: from 8 s (84 atoms, 4 k-points) to 44 s (140 atoms, 2×2×2 k-mesh) on 16 vCPUs (AMD EPYC), summing to 16 min.", "Our DFT code, r²SCAN DFPT permittivity and Born charges with their ground state (28 atoms, 45 k-points): 2.4 min on 16 vCPUs (AMD EPYC).", "phono3py and FourPhonon, phonon Boltzmann transport with three-phonon scattering and randomly sampled four-phonon processes, after a fit of force constants to given forces (28 atoms, 225 three-phonon q-points): 6.0 min on 16 vCPUs (AMD EPYC).", "Together these used 6.6 vCPU-hours."]}}